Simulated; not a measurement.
{"formula": "CuSnO(AsO4)", "space_group": "C2/c", "property": "band gap", "method": {"name": "HSE06, without phonons or spin–orbit coupling, but for the values that name the coupling", "program": "dft", "known_error": "In our tests on 80 compounds of Cu or Ag, HSE06 missed the measured gap by 0.35 eV on average, and was usually too narrow."}, "notes": ["HSE06's band edges were sought on its k-mesh, at points where the ground state's bands lie at or near their edges, and where its own levels pointed to a narrower gap. So a place that symmetry doesn't fix is usually taken from those bands, and is only rough.", "The change that spin–orbit coupling makes to the gap is from HSE06 made self-consistent with it.", "Coordinates of k are in the reciprocal axes of the conventional cell.", "The remaining notes are on the crystal's structure and ground state.", "r²SCAN binds monovalent Cu in oxides too weakly against divalent Cu and the metal, by about 0.1 eV for each Cu atom in our test against measurement. So it makes Cu₂O unstable against CuO and Cu, though the real one is stable.", "r²SCAN puts Cu's and Ag's filled d levels too high, so such a compound's gap is typically 0.8 to 1.5 eV too narrow, and can close."], "structure": {"cell": {"a": 7.63, "b": 8.387, "c": 7.572, "beta": 119.25}, "sites": [["Cu", "4e", 0, 0.3036, 0.25], ["Sn", "4a", 0, 0, 0], ["As", "4e", 0, 0.6468, 0.25], ["O", "4e", 0, 0.0764, 0.25], ["O", "8f", 0.0074, 0.2438, 0.5658], ["O", "8f", 0.1866, 0.4927, 0.85]], "relaxed_in": "r²SCAN", "starting_structure": "a calculated one from the Alexandria database"}, "values": {"band_gap_eV": 0.73, "gap_type": "indirect", "valence_top_at": "near k = (0.47, 0.02, −0.55)", "conduction_bottom_at": "Γ", "least_direct_gap_eV": 0.96, "least_direct_gap_at": "Γ", "band_gap_with_spin_orbit_eV": 0.7, "least_direct_gap_with_spin_orbit_eV": 0.92}, "ground_state": {"method": "r²SCAN", "program": "dft", "energy_above_hull_meV_per_atom": 92, "band_gap_eV": 0.0, "band_gap_with_spin_orbit_eV": 0.0, "magnetic_order": "none"}, "notes_on_the_results": {"notes": ["The structure was relaxed as a metal's, since r²SCAN leaves it no gap.", "The remaining notes are on the crystal's structure and ground state.", "Spin–orbit coupling takes the ground state's density of states at the Fermi level from 0.11 to 0.03 per eV per atom."]}, "run_times": {"this_property": ["HSE06 single point with band energies, 4 runs (16 atoms): from 28 s (45 k-points, bands at 5 k-points) to 43 s (72 k-points, bands at 6 k-points) on 16 vCPUs (AMD EPYC), summing to 2.4 min.", "HSE06 single point, 2 runs (16 atoms): 48 s (45 k-points) and 1.7 min (72 k-points) on 16 vCPUs (AMD EPYC).", "HSE06+SOC single point with band energies, 2 runs (16 atoms, 45 k-points): 2.1 min (bands at 1 k-point) and 2.4 min (bands at 5 k-points) on 32 vCPUs (AMD EPYC).", "Together these used 3.7 vCPU-hours."]}}